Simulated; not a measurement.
{"formula": "LaYbZn2", "space_group": "Fm-3m", "property": "relaxed structure and formation energy", "method": {"name": "r²SCAN", "program": "dft", "known_error": "On alloys and other crystals with few anions or none in our tests, it missed measured formation enthalpies by 0.05 eV per atom and volumes by 1.5% on average. Its competing phases and elements may have used any of our builds. Put on one zero, their energies agreed within 0.13 meV per atom in nine of ten, but about one magnetic run in fifty ended in another state."}, "notes": ["A learned potential took the relaxation's first steps, and DFT finished it. No distortion of lower symmetry was looked for, except any that an order of spins or orbitals brings, so the crystal may be unstable against one.", "The values with spin–orbit coupling rest on a further run, with no atom moved. All the others leave it out.", "The hull is built from a list of measured and predicted phases of these elements, in the same method. Most of those were relaxed by a learned potential and then loosely by DFT, which in a few left the potential's cell as it was.", "The states at the Fermi level are averaged over about 0.1 eV.", "The formation energy is relative to double hcp La, fcc Yb and hcp Zn.", "Our list of phases has no other structure of this formula, so none was compared.", "The relaxed crystal is itself among the listed phases, one from the Materials Project.", "r²SCAN binds trivalent Yb too weakly, by about 0.6 eV for each Yb atom beyond its usual error, and divalent YbCl₂ by 0.4, in our tests against measurement. It also puts Yb's filled 4f levels too high, which narrows the gap of a compound of divalent Yb or closes it."], "caution": "Some of these results are doubtful; see the notes after them.", "structure": {"cell": {"a": 7.338}, "sites": [["La", "4a", 0, 0, 0], ["Yb", "4b", 0.5, 0.5, 0.5], ["Zn", "8c", 0.25, 0.25, 0.25]], "relaxed_in": "r²SCAN", "before_relaxation": {"source": "a calculated one from the Alexandria database", "space_group": "Fm-3m", "cell": {"a": 7.38}, "sites": [["La", "4a", 0, 0, 0], ["Yb", "4b", 0.5, 0.5, 0.5], ["Zn", "8c", 0.25, 0.25, 0.25]]}}, "values": {"formation_energy_eV_per_atom": -0.358, "energy_above_hull_meV_per_atom": 0, "cohesive_energy_eV_per_atom": 2.58, "band_gap_eV": 0.0, "states_at_fermi_level_per_eV_per_atom": 0.83, "unenhanced_sommerfeld_coefficient_mJ_per_K2_per_mol_of_atoms": 1.96, "density_g_per_cm3": 7.44, "volume_Å3_per_atom": 24.69, "magnetic_order": "none", "formation_energy_with_spin_orbit_eV_per_atom": -0.362, "band_gap_with_spin_orbit_eV": 0.0, "states_at_fermi_level_with_spin_orbit_per_eV_per_atom": 1.27, "dimensions_of_bonding": 3, "is_polar": false, "nearest_neighbours_Å": {"La–Zn": 3.18, "Yb–Zn": 3.18}, "neighbours": {"La": "8 Zn at 3.18 Å and 6 Yb at 3.67 Å", "Yb": "8 Zn at 3.18 Å and 6 La at 3.67 Å", "Zn": "4 La at 3.18 Å and 4 Yb at 3.18 Å"}, "shortest_distances_of_other_pairs_Å": {"Zn–Zn": 3.67}, "lowest_mixture_of_other_formulas": [{"formula": "LaZn", "space_group": "Pm-3m", "share_of_atoms": 0.5, "formation_energy_eV_per_atom": -0.329, "structure_is_from": "the Materials Project"}, {"formula": "YbZn", "space_group": "Pm-3m", "share_of_atoms": 0.5, "formation_energy_eV_per_atom": -0.367, "structure_is_from": "the Materials Project"}], "energy_above_that_mixture_meV_per_atom": -10}, "notes_on_the_results": {"notes": ["No lower state came from starting with parallel or opposed spins.", "Spin–orbit coupling's change in the states at the Fermi level is so large that it may come from a sharp peak in the density of states, and is then unreliable."]}, "run_times": {"relaxation_and_ground_state": ["The learned potential PET-MAD, first guess at the structure, which DFT may not use (4 atoms): 15 s on 4 vCPUs (Intel Xeon).", "r²SCAN single point, 9 runs: from 5 s (4 atoms, 7×7×7 k-mesh, light settings) to 19 s (8 atoms, 256 k-points, spin-polarised, light settings) on 4 vCPUs (Intel Xeon), summing to 83 s.", "r²SCAN relaxation, 2 runs (4 atoms, 4 steps): 8 s (7×7×7 k-mesh) and 24 s (13×13×13 k-mesh) on 4 vCPUs (Intel Xeon).", "r²SCAN single point with band energies (4 atoms, 432 k-points, bands at 96 k-points): 15 s on 4 vCPUs (Intel Xeon).", "r²SCAN single point with density of states (4 atoms, 11×11×11 k-mesh): 13 s on 4 vCPUs (Intel Xeon).", "r²SCAN+SOC single point with density of states (4 atoms, 11×11×11 k-mesh): 10 s on 16 vCPUs (Intel Xeon).", "Together these used 13 vCPU-minutes."]}}